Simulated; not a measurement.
{"formula": "EuO(NO3)", "space_group": "Aem2", "property": "refractive index and optical absorption", "method": {"name": "r²SCAN+rVV10 by independent particles, moved to HSE06's gap, without excitons, local fields, phonons or spin–orbit coupling", "program": "dft", "known_error": "Our tests don't cover a spectrum that fails its checks."}, "notes": ["The remaining notes are on the crystal's structure and ground state.", "r²SCAN puts Eu's filled 4f levels too high, which narrows the gap of a compound of divalent Eu or closes it, and its volume can be 5% too small. It also binds trivalent Eu too weakly, by about 0.6 eV for each Eu atom beyond its usual error, in our test against measurement.", "Beside the open 4f shell of trivalent Ce, Eu or Yb, the gap in r²SCAN+rVV10 usually opens at the 4f levels, and was 4 to 8 times too narrow in our tests on five oxides.", "r²SCAN+rVV10 can choose the wrong magnetic order, or give one to a crystal that really has none."], "caution": "Some of these results are doubtful; see the notes after them.", "values": {"refractive_index_at_589_nm": null, "onset_of_direct_absorption_at_1_per_μm_eV": null}, "structure": {"cell": {"a": 9.531, "b": 5.537, "c": 5.645}, "sites": [["Eu", "4c", 0.1247, 0.25, 0], ["N", "4c", 0.352, 0.25, 0.3714], ["O", "4a", 0, 0, 0.242], ["O", "4c", 0.4556, 0.25, 0.4894], ["O", "8d", 0.2914, 0.0551, 0.3008]], "relaxed_in": "r²SCAN+rVV10", "starting_structure": "a calculated one, made by putting other elements into a structure from the Materials Project or the Crystallography Open Database and relaxing it with the learned potential PET-OMat"}, "ground_state": {"method": "r²SCAN+rVV10", "program": "dft", "energy_above_hull_meV_per_atom": 0, "magnetic_order": "ferromagnetic", "kind_of_order_is_decided_in_this_method": false}, "notes_on_the_results": {"notes": ["The unshifted direct gap is under 0.15 eV. The dipoles grow as one over that gap, and a shift doesn't shrink them, so the absorption near the edge can be far too high. So none of the figures in these notes is given as a value.", "Optical spectrum by independent particles, in the DFT code with r²SCAN+rVV10, without excitons, local fields, phonons or spin–orbit coupling. Every transition is moved up by 2.92 eV, which makes the least direct gap 3.05 eV, as in HSE06. That is also its band gap.", "The transition across r²SCAN+rVV10's least direct gap, at Γ, is forbidden or nearly so: its Kane energy 2|p|²/m is under 0.01 eV. No transition at that point up to 3.0 eV higher has a mean Kane energy of 1 eV.", "Averaged over polarisations, absorption reaches 1 per μm (10⁴ cm⁻¹) at 3.11 eV, which is 0.06 eV above the band gap of 3.05 eV, and 10 per μm at 3.17 eV. At 589 nm (2.10 eV) there is none.", "The polarisations' onsets lie close together: their spread, from where one reaches 1 per μm to where all do, is 0.06 eV.", "Up to 10 eV, the mean ε₂, smoothed by 0.1 eV, has 6 peaks, of which the lowest in energy and the most prominent are 1.6 at 3.4 eV, 1.3 at 4.7 eV, 1.0 at 6.5 eV and 4.9 at 8.4 eV.", "With the ions held, the mean permittivity is 3.47 in the static limit, for a long-wave index of 1.86 and a birefringence of 0.065. At 589 nm the mean refractive index is 1.92 (1.90 along a, 1.97 along b and 1.91 along c), with a birefringence of 0.065. The mean index rises by 0.0644 from 656 to 486 nm, for an Abbe number of 14.4.", "Sunlight (AM1.5G) offers 1.6 mA/cm² above the band gap of 3.05 eV, of which a film 500 nm thick on a mirror, with no reflection at its front, absorbs 1.4. With only the radiative loss of a perfect absorber with that gap, the film's efficiency would be 3.5%.", "The shift exceeds the gap that it corrects, so the strength of the absorption near the edge is uncertain. In a magnet one shift for all transitions is crude, and those within an ion's own shell, which colour many such crystals, are missing. Local fields would lower the index and the absorption most for light polarised perpendicular to its layers. r²SCAN+rVV10 misplaces the f levels of Eu, so the transitions from or to them are unreliable.", "The remaining notes are on the crystal's structure and ground state.", "Its Eu has a moment of about 6 μB, which marks it as trivalent, or nearly so. The real trivalent ion has no moment in its ground state, since its orbital moment, which is left out here, cancels its spin. r²SCAN+rVV10 also puts its one empty majority-spin 4f level at or just above the Fermi level, which closes any real gap or makes it far too narrow.", "The magnetic order is undecided, since the lowest states are too close to rank with confidence."]}, "run_times": {"this_property": ["HSE06 single point with band energies (12 atoms, 64 k-points, bands at 1 k-point, spin-polarised): 36 s on 16 vCPUs (Intel Xeon).", "r²SCAN+rVV10 single point with independent-particle optics (12 atoms, 256 k-points, 128-point k-mesh for the optics, 110 bands, k·p interpolation between the k-points, spin-polarised): 43 s on 16 vCPUs (Intel Xeon).", "r²SCAN+rVV10 single point with independent-particle optics (12 atoms, 256 k-points, 1 k-point for the optics, 39 empty bands, spin-polarised): 50 s on 16 vCPUs (Intel Xeon).", "Together these used 34 vCPU-minutes."]}}